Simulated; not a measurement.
{"formula": "CaB4O6F2", "space_group": "P-1", "property": "band gap", "method": {"name": "HSE06, without phonons or spin–orbit coupling, but for the values that name the coupling", "program": "dft"}, "notes": ["HSE06's band edges were sought on its k-mesh, at points where the ground state's bands lie at or near their edges, and where its own levels pointed to a narrower gap. So a place that symmetry doesn't fix is usually taken from those bands, and is only rough.", "Coordinates of k are in the reciprocal axes of the conventional cell."], "structure": {"cell": {"a": 6.465, "b": 6.485, "c": 8.766, "alpha": 98.56, "beta": 98.55, "gamma": 119.53}, "sites": [["Ca", "2i", 0.1298, 0.3847, 0.2566], ["B", "2i", 0.0101, 0.2506, 0.8174], ["B", "2i", 0.2738, 0.1205, 0.7223], ["B", "2i", 0.3367, 0.5108, 0.693], ["B", "2i", 0.4488, 0.0407, 0.2638], ["O", "2i", 0.0532, 0.0578, 0.7538], ["O", "2i", 0.1633, 0.4803, 0.7841], ["O", "2i", 0.2439, 0.8158, 0.2371], ["O", "2i", 0.3231, 0.9363, 0.7118], ["O", "2i", 0.4278, 0.3442, 0.7022], ["O", "2i", 0.4425, 0.2471, 0.266], ["F", "2i", 0.0607, 0.2832, 0.9904], ["F", "2i", 0.2138, 0.4548, 0.5237]], "relaxed_in": "r²SCAN", "starting_structure": "a calculated one from the Open Quantum Materials Database"}, "values": {"band_gap_eV": 7.73, "gap_type": "indirect", "valence_top_at": "near k = (0.22, 0.23, −0.64)", "conduction_bottom_at": "Γ", "least_direct_gap_eV": 7.8, "least_direct_gap_at": "Γ", "band_gap_with_spin_orbit_eV": 7.73}, "ground_state": {"method": "r²SCAN", "program": "dft", "energy_above_hull_meV_per_atom": 1, "band_gap_eV": 6.5, "magnetic_order": "none"}, "notes_on_the_results": {"notes": ["Spin–orbit coupling doesn't change the gap in r²SCAN on this structure, and so is taken not to change HSE06's."], "on_the_method": {"known_error": "In our tests on 19 crystals other than halides to which it gave over 6 eV, HSE06 missed the measured gap, mostly an edge of absorption, by 0.65 eV on average, and was usually too narrow."}}, "run_times": {"this_property": ["HSE06 single point with band energies (26 atoms, 18 k-points, bands at 7 k-points): 22 s on 16 vCPUs (AMD EPYC).", "r²SCAN+SOC single point with band energies (26 atoms, 48 k-points, with a search for the band edges over many further k-points): 24 s on 16 vCPUs (AMD EPYC).", "Together these used 12 vCPU-minutes.", "Of these, the runs added for a study of the band edges with spin–orbit coupling (methods run: r²SCAN+SOC) used 6.4 vCPU-minutes.", "A calculation may also rest on runs that weren't added for it."]}}